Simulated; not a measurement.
{"formula": "KLiIrBr6", "space_group": "P-31c", "property": "magnetic ordering temperature, exchange couplings and magnons", "method": {"name": "r²SCAN linear response, with a classical Monte Carlo", "program": "The DFT code and UppASD 6.0.2"}, "notes": ["These values belong to the calculated collinear order, which may well not be the real one, and another order would have others.", "The spins are turned slightly, with all the electrons free to relax, and the energy is mapped on E = −Σ J e·e over pairs of unit vectors, so a positive J favours parallel spins.", "The Curie–Weiss temperature is much rougher than an ordering temperature, and can have the wrong sign where couplings compete.", "A coupling's neighbours are the number of such pairs that an atom of its first site has, on average.", "The values leave out spin–orbit coupling.", "The remaining notes are on the crystal's structure and ground state.", "Without a U, r²SCAN+rVV10 can turn an insulating oxide or halide with moments into a metal.", "The magnetic orders were compared without spin–orbit coupling, which is strong on Ir, and can change which is lowest.", "r²SCAN+rVV10 can give a metal moments that are too large, or that the real one lacks, and can choose the wrong order."], "caution": "Some of these results are doubtful; see the notes after them.", "values": {"curie_temperature_K": 46, "mean_field_temperature_K": 64, "curie_weiss_temperature_K": 64, "model_keeps_the_order": true, "magnon_bandwidth_meV": 50, "spin_wave_stiffness_meV_Å2": 219, "exchange_stiffness_pJ_per_m": 0.32, "mean_spins_with_what_they_induce_μB": {"Ir": 1.0}, "chief_couplings": [{"pair": "Ir–Ir", "distance_Å": 6.68, "neighbours": 4, "J_meV": 2.76}, {"pair": "Ir–Ir", "distance_Å": 6.68, "neighbours": 2, "J_meV": 1.72}, {"pair": "Ir–Ir", "distance_Å": 7.99, "neighbours": 2, "J_meV": 0.68}, {"pair": "Ir–Ir", "distance_Å": 7.99, "neighbours": 4, "J_meV": 0.35}, {"pair": "Ir–Ir", "distance_Å": 12.37, "neighbours": 12, "J_meV": {"from": -0.15, "to": 0.02}}]}, "structure": {"cell": {"a": 6.684, "c": 13.982}, "sites": [["K", "2b", 0, 0, 0], ["Li", "2c", "1/3", "2/3", 0.25], ["Ir", "2d", "2/3", "1/3", 0.25], ["Br", "12i", 0.0209, 0.378, 0.6466]], "relaxed_in": "r²SCAN+rVV10", "starting_structure": "a calculated one from the Alexandria database"}, "ground_state": {"method": "r²SCAN+rVV10", "program": "dft", "energy_above_hull_meV_per_atom": 73, "magnetic_order": "ferromagnetic", "kind_of_order_is_decided_in_this_method": false}, "notes_on_the_results": {"notes": ["An oxide or a halide without a gap is often a false metal, whose couplings can be far from the real crystal's.", "In this calculation it is a metal.", "All of one atom's couplings add up to: Ir +16.6 meV. The model fades them out between 12 and 24 Å, and each sum is of the faded ones, though the chief couplings are given whole. Pairs that the crystal's symmetry relates have different couplings in this order, which no Heisenberg model on a rigid lattice would give. One cause may be that the order strains the cell, so that the pairs' lengths differ from those listed by up to 0.13 Å. The couplings are therefore averaged for all but the magnons, and then add up to: Ir +16.6 meV.", "In the model this order is stable against every small turn, so no spiral, canting or other order lies lower.", "Moments this small change their size as they turn, which the model leaves out, so the temperatures may be wrong by a factor of two or more.", "The magnons are from linear spin-wave theory without anisotropy. Their stiffness is the geometric mean of three principal values that run from 110 to 340 meV Å². The higher magnons would be broadened by the electrons' spin flips. The model holds these small moments at a fixed size, so its magnons may be far off.", "The response is on a k-mesh of 180 points, with a smearing of 0.1 eV. The DFT code warned that this smearing is too wide for a gap on that mesh, so the couplings may be far from those at 0 K.", "A metal's distant couplings converge slowly. In our test on 142 metals of up to 16 atoms, by the force theorem, a k-mesh 1.5 times as fine, with the couplings faded out by 36 Å, changed the mean-field temperature by a median 1%. It changed those stiffnesses and magnon speeds that we would give as values by a median 3%, and one in ten by over 14%, and it reversed the order's stability against small turns in 9 of the metals.", "The remaining notes are on the crystal's structure and ground state.", "The gap with spin–orbit coupling isn't given, since it didn't pass our checks.", "The magnetic order is undecided, since the lowest states are too close to rank with confidence.", "A distortion to a lower symmetry strains the crystal by up to 1.2% and shifts atoms by up to 0.06 Å, which is averaged out in the structure that is given."]}, "run_times": {"this_property": ["r²SCAN single point (18 atoms, 32 k-points, spin-polarised, light settings): 12 s on 16 vCPUs (Intel Xeon).", "r²SCAN single point with exchange couplings (18 atoms, 180 k-points, spin-polarised): 9.7 min on 16 vCPUs (Intel Xeon).", "UppASD, classical Heisenberg Monte Carlo temperature scan with the model's ground state and spin waves (2 spins and 216 couplings per cell, supercells of some thousands of spins): 3.3 min on 2 vCPUs (Intel Xeon).", "Together these used 2.7 vCPU-hours."]}}